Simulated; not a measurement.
{"formula": "VCr", "space_group": "Pm-3m", "property": "magnetic ordering temperature, exchange couplings and magnons", "method": {"name": "r²SCAN linear response, with a classical Monte Carlo", "program": "The DFT code and UppASD 6.0.2"}, "notes": ["The spins are turned slightly, with all the electrons free to relax, and the energy is mapped on E = −Σ J e·e over pairs of unit vectors, so a positive J favours parallel spins.", "The model leaves out anisotropy, which can hold a collinear order against a small gain.", "The Curie–Weiss temperature is much rougher than an ordering temperature, and can have the wrong sign where couplings compete.", "A coupling's neighbours are the number of such pairs that an atom of its first site has, on average.", "The remaining notes are on the crystal's structure and ground state.", "r²SCAN can give a metal moments that are too large, or that the real one lacks, and can choose the wrong order."], "caution": "Some of these results are doubtful; see the notes after them.", "values": {"curie_temperature_K": null, "mean_field_temperature_K": 1530, "curie_weiss_temperature_K": -1830, "model_keeps_the_order": false, "magnon_bandwidth_meV": null, "mean_spins_with_what_they_induce_μB": {"V": 1.12, "Cr": 1.83}, "chief_couplings": [{"pair": "V–Cr", "distance_Å": 2.55, "neighbours": 8, "spins": "opposed", "J_meV": -63.5}, {"pair": "V–Cr", "distance_Å": 4.88, "neighbours": 24, "spins": "opposed", "J_meV": 0.48}, {"pair": "V–V", "distance_Å": 2.94, "neighbours": 6, "spins": "parallel", "J_meV": -26.4}, {"pair": "V–V", "distance_Å": 4.16, "neighbours": 12, "spins": "parallel", "J_meV": -0.6}, {"pair": "V–V", "distance_Å": 5.1, "neighbours": 8, "spins": "parallel", "J_meV": -2.4}, {"pair": "Cr–Cr", "distance_Å": 2.94, "neighbours": 6, "spins": "parallel", "J_meV": 12.6}, {"pair": "Cr–Cr", "distance_Å": 4.16, "neighbours": 12, "spins": "parallel", "J_meV": -5.8}, {"pair": "Cr–Cr", "distance_Å": 5.89, "neighbours": 6, "spins": "parallel", "J_meV": 3.4}]}, "structure": {"cell": {"a": 2.943}, "sites": [["V", "1a", 0, 0, 0], ["Cr", "1b", 0.5, 0.5, 0.5]], "relaxed_in": "r²SCAN", "starting_structure": "a calculated one from the Open Quantum Materials Database"}, "ground_state": {"method": "r²SCAN", "program": "dft", "energy_above_hull_meV_per_atom": null, "magnetic_order": "ferrimagnetic"}, "notes_on_the_results": {"notes": ["In this calculation it is a metal.", "All of one atom's couplings add up to: V +304, Cr +468 meV. In such a sum each counts as positive where it favours this order. The model fades them out between 12 and 24 Å, and each sum is of the faded ones, though the chief couplings are given whole. In the model, parallel spins lie 473 meV per spin above this order, with the structure held.", "Cooled in UppASD, the model ends in a spiral or canted state, 0.43 meV per spin below this order. That gain is 0.2% of the cooled state's energy. In that state the V–Cr pairs at 2.55 Å that are opposed in this order have a mean cosine of −0.97, and the V–Cr pairs at 7.65 Å that are opposed in this order have a mean cosine of −0.71.", "In a classical Monte Carlo (UppASD) the cooled state orders at 712 K, against 1530 K in mean field. Since that state isn't the collinear order that was calculated, only the mean-field figure, which is nearly the same for both, is given as a value. Pairs with the small moments of V carry 84% of the couplings. Such moments change their size as they turn, which the model leaves out, so the temperatures are rough. In a ferrimagnet the Curie–Weiss temperature describes only the susceptibility far above the transition, and says little about the transition itself.", "The response is on a k-mesh of 8,788 points, with a smearing of 0.1 eV.", "A metal's distant couplings converge slowly. In our test on 142 metals of up to 16 atoms, by the force theorem, a k-mesh 1.5 times as fine, with the couplings faded out by 36 Å, changed the mean-field temperature by a median 1%. It changed those stiffnesses and magnon speeds that we would give as values by a median 3%, and one in ten by over 14%, and it reversed the order's stability against small turns in 9 of the metals.", "The remaining notes are on the crystal's structure and ground state.", "The energy above the hull isn't given, since it didn't pass our checks."]}, "run_times": {"this_property": ["r²SCAN single point (2 atoms, 9×9×9 k-mesh, spin-polarised, light settings): 4 s on 4 vCPUs (Intel Xeon).", "r²SCAN single point with exchange couplings (2 atoms, 8,788 k-points, spin-polarised): 4.1 min on 4 vCPUs (Intel Xeon).", "UppASD, classical Heisenberg Monte Carlo temperature scan with the model's ground state and spin waves (2 spins and 4,572 couplings per cell, supercells of some thousands of spins): 99 min on 4 vCPUs (AMD EPYC).", "Together these used 6.8 vCPU-hours."]}}